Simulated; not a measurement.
{"formula": "CaAcPS", "space_group": "R3m", "property": "refractive index and optical absorption", "method": {"name": "r²SCAN+rVV10 by independent particles, moved to HSE06's gap, without excitons, local fields, phonons or spin–orbit coupling", "program": "dft", "known_error": "In our tests on 54 crystals with direct gaps over 1.2 eV, it missed the refractive index measured below the gap by 3% on average, while Abbe numbers were about a quarter too high, and absorption near the edge was often only half the measured."}, "notes": ["The onsets share the error of HSE06's gap. In our tests on 150 semiconductors to which it gave 1 to 4 eV, HSE06 missed the measured gap by 0.3 eV on average, and was up to about 1 eV too narrow in ionic ones.", "Coordinates of k are in the reciprocal axes of the conventional cell.", "The remaining notes are on the crystal's structure and ground state.", "The gap in r²SCAN+rVV10 is typically 20 to 30% too narrow, by our tests."], "structure": {"cell": {"a": 4.3, "c": 20.548}, "sites": [["Ca", "3a", 0, 0, 0], ["Ac", "3a", 0, 0, 0.4944], ["P", "3a", 0, 0, 0.7455], ["S", "3a", 0, 0, 0.252]], "relaxed_in": "r²SCAN+rVV10", "starting_structure": "a calculated one from the Alexandria database"}, "values": {"refractive_index_at_long_wavelengths": 2.65, "electronic_permittivity": 7.01, "refractive_index_at_589_nm": 3.26, "refractive_index_at_589_nm_by_polarisation": {"across c": 3.23, "along c": 3.34}, "birefringence_at_long_wavelengths": 0.067, "birefringence_at_589_nm": 0.109, "abbe_number": null, "onset_of_direct_absorption_at_1_per_μm_eV": 1.89, "onset_above_band_gap_eV": 0.31, "onset_of_direct_absorption_at_10_per_μm_eV": 2.15, "direct_absorption_at_589_nm_per_μm": 7.5, "efficiency_of_an_ideal_solar_cell_0.5_μm_thick_by_direct_absorption_percent": 20.1}, "ground_state": {"method": "r²SCAN+rVV10", "program": "dft", "energy_above_hull_meV_per_atom": 91, "magnetic_order": "none"}, "notes_on_the_results": {"notes": ["Every transition is moved up by 0.43 eV, which makes the least direct gap 1.88 eV, as in HSE06. The band gap in HSE06 is 1.58 eV, and without phonons nothing is absorbed between the two.", "The transition across r²SCAN+rVV10's least direct gap, at the zone-boundary point k = (0, 0.5, 1), is weak: its Kane energy 2|p|²/m is 0.88 eV, as a mean over polarisations (1.3 across c and 0.00 along c). The first transition at that point whose mean Kane energy is 1 eV or more lies 0.21 eV higher.", "Some polarisation reaches 1 per μm at 1.88 eV, and at 2.05 eV all of them do, a spread of 0.16 eV. By axis, it is first reached at 1.88 eV across c and 2.05 eV along c.", "Up to 9 eV, the mean ε₂, smoothed by 0.1 eV, has peaks of 5.2 at 3.5 eV and 9.0 at 6.0 eV.", "Light of 589 nm lies above the direct gap, so the index there is the real part of a complex one, which we haven't tested and which can change fast with the wavelength. The mean index doesn't rise from 656 nm to 486, where it is 3.18 and 2.98, so it has no Abbe number.", "Sunlight (AM1.5G) offers 26.2 mA/cm² above the band gap of 1.58 eV, of which a film 500 nm thick on a mirror, with no reflection at its front, absorbs 17.2 by direct transitions. With only the radiative loss of a perfect absorber with that gap, a film's efficiency would be 20.1%."]}, "run_times": {"this_property": ["HSE06 single point with band energies (4 atoms, 196 k-points, bands at 2 k-points): 2.2 min on 16 vCPUs (Intel Xeon).", "r²SCAN+rVV10 single point with independent-particle optics, 2 runs (4 atoms, 196 k-points): 24 s (1 k-point for the optics, 24 empty bands) and 5.9 min (38 empty bands, k·p interpolation between the k-points) on 4 vCPUs (Intel Xeon).", "Together these used 60 vCPU-minutes."]}}